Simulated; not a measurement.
{"material": "P-3m1 Ta₂C(0001) on Fm-3m Yb(100)", "family": "joints between two conductors", "design": {"substrate": "Yb", "film": "Ta2C", "fit": 1}, "method": "Our DFT code. r²SCAN+rVV10 with PAW at 480 eV and a dipole correction, on two stoichiometric slabs that meet at one interface, in vacuum. Each slab is about 12 Å thick. The learned potential PET-MAD, with D3, thins the strained film, relaxes each slab's far face, and searches the placings of a few stored endings. It moves a magnetic metal, and some other magnets, only as a whole, and those thin as a usual metal does. For up to three pairs of endings, DFT then relaxes up to 6 Å on each side of the interface, with the rest of the film rigid, and the same atoms of each slab alone. The values are those of the pair with the highest work of separation less the cost of its two cuts, which is the potential's less what the bare slabs gain in DFT. The crystals were relaxed once beforehand in VASP's r²SCAN+rVV10, and PET-MAD ranked their faces.", "check_against_measurements": {"summary": "The works were compared with published values for 30 pairs. The 6 pairs of solid elements, whose values rest on estimated surface energies, were 0.27 J/m² off (root mean square), but the 24 of a metal on a carbide, nitride or boride, mostly measured as liquid drops and then raised by 28% (the median by which the solid metals' calculated surface energies exceed their liquids' measured surface tensions), were 1.3 J/m² too high on average, and their differences hardly beat predicting none (1.15 against 1.26 J/m²). The work functions of 41 faces, nearly all of elements, were 0.31 eV off, and 0.11 eV too low on average. Works between other compounds, and the distance, are unchecked. About a fifth of the library was added after this comparison: most of its magnets, ordered alloys and semimetals, every crystal of over 24 atoms, and those with Pr, Nd or a noble gas.", "properties": {"work of separation": {"bar": "missed, with an error in a change of 1.18 J/m², against a bar of 0.45 and 1.44 for predicting no change", "least_change_taken_as_resolved": "1.45 J/m²"}, "contact potential": {"bar": "missed, with an error in a change of 0.41 eV, against a bar of 0.30 and 0.82 for predicting no change", "least_change_taken_as_resolved": "0.45 eV"}}}, "no_result": "The electrons did not reach self-consistency.", "run_times": ["structure search with the learned potential PET-MAD and D3 (60 atoms): 87 s on 16 vCPUs (AMD EPYC).", "r²SCAN+rVV10 relaxation of a slab in our DFT code, 4 runs (15 to 60 atoms): 186 to 8,010 s each on 16 vCPUs (AMD EPYC).", "a step, with no result: 2,270 s on 16 vCPUs (AMD EPYC).", "r²SCAN+rVV10 relaxation of a slab in our DFT code (45 atoms): 132 s on 16 vCPUs (Intel Xeon).", "r²SCAN+rVV10 single point of a slab in our DFT code (15 atoms): 105 s on 16 vCPUs (AMD EPYC).", "r²SCAN+rVV10 single point of a slab in our DFT code (45 atoms): 29 s on 16 vCPUs (AMD EPYC)."]}